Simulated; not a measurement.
{"formula": "C14H8Cl5O3PS", "space_group": "P-1", "property": "Bader charges", "method": {"name": "r²SCAN+rVV10, with Bader's analysis of the density", "program": "our DFT code", "known_error": "In our tests on over 100 crystals, our DFT code's and VASP's mean charges of an element differed by 0.01 e in the median, and by about 0.3 e at most, in perchlorates, where our DFT code's match a calculation with all the electrons."}, "notes": ["Sites are numbered by element in the order of the structure's list, and are given only where an element's atoms differ by 0.05 e or more.", "A Bader charge is not an oxidation state: in a salt it's usually smaller, and in an alloy it also counts how the atoms share the space.", "Our own script averages the atoms' charges, and gives any maximum of the density on a bond between two like atoms of a non-metal or metalloid to those atoms.", "The remaining notes are on the crystal's structure and ground state.", "In a crystal of molecules, the gap in r²SCAN+rVV10 was typically 35 to 45% narrower than by G₀W₀ in our tests."], "structure": {"cell": {"a": 9.259, "b": 10.436, "c": 10.402, "alpha": 100.77, "beta": 100.2, "gamma": 113.4}, "sites": [["C", "2i", 0.0233, 0.412, 0.3581], ["C", "2i", 0.0574, 0.1945, 0.3255], ["C", "2i", 0.0748, 0.8749, 0.7908], ["C", "2i", 0.1076, 0.3365, 0.4007], ["C", "2i", 0.1088, 0.6559, 0.7584], ["C", "2i", 0.1263, 0.0292, 0.8692], ["C", "2i", 0.1572, 0.7974, 0.8343], ["C", "2i", 0.1882, 0.6988, 0.2063], ["C", "2i", 0.2331, 0.8014, 0.3303], ["C", "2i", 0.2635, 0.1451, 0.8293], ["C", "2i", 0.2574, 0.6025, 0.1957], ["C", "2i", 0.3433, 0.8094, 0.4443], ["C", "2i", 0.3694, 0.611, 0.3091], ["C", "2i", 0.4125, 0.713, 0.4334], ["H", "2i", 0.0621, 0.5242, 0.413], ["H", "2i", 0.0997, 0.6936, 0.1194], ["H", "2i", 0.1769, 0.0458, 0.9774], ["H", "2i", 0.2126, 0.387, 0.4899], ["H", "2i", 0.2245, 0.5217, 0.0998], ["H", "2i", 0.2589, 0.8482, 0.9259], ["H", "2i", 0.3749, 0.89, 0.5402], ["H", "2i", 0.4988, 0.7172, 0.5212], ["P", "2i", 0.1735, 0.0103, 0.2625], ["O", "2i", 0.0106, 0.9363, 0.1394], ["O", "2i", 0.1434, 0.1211, 0.3702], ["O", "2i", 0.1618, 0.8963, 0.3463], ["S", "2i", 0.3676, 0.0881, 0.205], ["Cl", "2i", 0.2021, 0.1413, 0.6571], ["Cl", "2i", 0.214, 0.5607, 0.8097], ["Cl", "2i", 0.3188, 0.3199, 0.9393], ["Cl", "2i", 0.4364, 0.1081, 0.8536], ["Cl", "2i", 0.4543, 0.4896, 0.2963]], "relaxed_in": "r²SCAN+rVV10", "starting_structure": "a measured one from the Crystallography Open Database"}, "values": {"mean_charges_e": {"C": 0.14, "H": 0.1, "P": 3.36, "O": -1.39, "S": -1.01, "Cl": -0.2}, "charges_of_unlike_sites_e": {"C1": 0.02, "C2": 0.44, "C3": 0.01, "C4": 0.03, "C5": 0.06, "C6": 0.51, "C7": 0.03, "C8": 0.01, "C9": 0.43, "C10": 0.38, "C11": 0.03, "C12": 0.0, "C13": 0.05, "C14": 0.02, "H1": 0.09, "H2": 0.08, "H3": 0.14, "H4": 0.11, "H5": 0.08, "H6": 0.1, "H7": 0.1, "H8": 0.1, "Cl1": -0.15, "Cl2": -0.24, "Cl3": -0.17, "Cl4": -0.17, "Cl5": -0.24}, "mean_basin_volumes_Å3": {"C": 9.9, "H": 6.6, "P": 4.7, "O": 14.3, "S": 34.9, "Cl": 29.9}}, "ground_state": {"method": "r²SCAN+rVV10", "program": "our DFT code", "energy_above_hull_meV_per_atom": 263, "magnetic_order": "none"}, "notes_on_the_results": {"notes": ["The basins leave out 3% of the cell, where the density is under 0.001 electrons per bohr³.", "The remaining notes are on the crystal's structure and ground state.", "Its volume ends 6% smaller than in the measured structure from which it began. The calculation leaves out thermal and zero-point expansion."]}, "run_times": {"this_property": ["Our DFT code, r²SCAN+rVV10 single point with Bader charges (64 atoms, 48 k-points): 88 s on 16 vCPUs (Intel Xeon)."]}}